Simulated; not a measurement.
{"formula": "OsSe2Cl12", "space_group": "Fdd2", "property": "Bader charges", "method": {"name": "r²SCAN+rVV10, with Bader's analysis of the density", "program": "our DFT code", "known_error": "In our tests on over 100 crystals, our DFT code's and VASP's mean charges of an element differed by 0.01 e in the median, and by about 0.3 e at most, in perchlorates, where our DFT code's match a calculation with all the electrons."}, "notes": ["Sites are numbered by element in the order of the structure's list, and are given only where an element's atoms differ by 0.05 e or more.", "A Bader charge is not an oxidation state: in a salt it's usually smaller, and in an alloy it also counts how the atoms share the space.", "Our own script averages the atoms' charges, and gives any maximum of the density on a bond between two like atoms of a non-metal or metalloid to those atoms.", "The values leave out spin–orbit coupling.", "The remaining notes are on the crystal's structure and ground state.", "Only estimates put some other structures of this formula higher, so one may still be lower. They rest on stored DFT results in our DFT code's r²SCAN+D3, shifted by a fit to the scale of our DFT code's r²SCAN+rVV10. Only the shift depends on structures that a learned potential relaxed.", "Without a U, the gap in r²SCAN+rVV10 of a compound with moments on an open d shell can be several times too narrow.", "The magnetic orders were compared without spin–orbit coupling, which is strong on Os, and can change which is lowest.", "r²SCAN+rVV10 can choose the wrong magnetic order, or give one to a crystal that really has none."], "values": {"mean_charges_e": {"Os": 1.54, "Se": 1.3, "Cl": -0.35}, "charges_of_unlike_sites_e": {"Cl1": -0.26, "Cl2": -0.42, "Cl3": -0.42, "Cl4": -0.42, "Cl5": -0.29, "Cl6": -0.26}, "mean_basin_volumes_Å3": {"Os": 13.6, "Se": 14.5, "Cl": 27.8}}, "structure": {"cell": {"a": 11.459, "b": 12.458, "c": 21.065}, "sites": [["Os", "8a", 0, 0, 0], ["Se", "16b", 0.0085, 0.2212, 0.5829], ["Cl", "16b", 0.1165, 0.165, 0.5038], ["Cl", "16b", 0.1177, 0.4257, 0.5791], ["Cl", "16b", 0.1174, 0.1542, 0.0001], ["Cl", "16b", 0.1177, 0.42, 0.4238], ["Cl", "16b", 0.1231, 0.1606, 0.6591], ["Cl", "16b", 0.1214, 0.4063, 0.0792]], "relaxed_in": "r²SCAN+rVV10", "starting_structure": "a calculated one from the Materials Project"}, "ground_state": {"method": "r²SCAN+rVV10", "program": "our DFT code", "energy_above_hull_meV_per_atom": 0, "magnetic_order": "antiferromagnetic"}, "run_times": {"this_property": ["Our DFT code, r²SCAN+rVV10 single point with Bader charges (30 atoms, 63 k-points, spin-polarised): 2.8 min on 16 vCPUs (AMD EPYC)."]}}